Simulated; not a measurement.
{"formula": "LiTlPb2I6", "space_group": "R3", "property": "relaxed structure and formation energy", "method": {"name": "r²SCAN+rVV10", "program": "dft"}, "notes": ["A learned potential took the relaxation's first steps, and DFT finished it. No distortion of lower symmetry was looked for, except any that an order of spins or orbitals brings, so the crystal may be unstable against one.", "The values with spin–orbit coupling rest on a further run, with no atom moved. All the others leave it out. In our tests on four compounds of Pb, formation energies lay 0.12 eV per atom below measured enthalpies on average without the coupling, and 0.03 below with it.", "The hull is built from a list of measured and predicted phases of these elements, in the same method. Most of those were relaxed by a learned potential and then loosely by DFT, which in a few left the potential's cell as it was.", "Without spin–orbit coupling, which lowers free atoms of Tl, Pb, Bi and Po, the cohesive energy is too high.", "A label such as Pb1 counts that element's sites, in the structure's order.", "The formation energy is relative to bcc Li, hcp Tl, fcc Pb and solid I₂.", "Our list of phases has no other structure of this formula, so none was compared.", "Without spin–orbit coupling, the gap in r²SCAN+rVV10 of a halide of Tl or Pb is typically about 10% too narrow.", "With spin–orbit coupling a gap in r²SCAN+rVV10 is usually too narrow, so it needn't be nearer the real one than the gap without."], "structure": {"cell": {"a": 7.973, "c": 22.184}, "sites": [["Li", "3a", 0, 0, 0], ["Tl", "3a", 0, 0, 0.4895], ["Pb", "3a", 0, 0, 0.184], ["Pb", "3a", 0, 0, 0.6729], ["I", "9b", 0.0188, 0.3494, 0.5906], ["I", "9b", 0.0458, 0.6893, 0.7492]], "relaxed_in": "r²SCAN+rVV10", "before_relaxation": {"source": "a calculated one from the Alexandria database", "space_group": "R3", "cell": {"a": 8.146, "c": 22.384}, "sites": [["Li", "3a", 0, 0, 0], ["Tl", "3a", 0, 0, 0.485], ["Pb", "3a", 0, 0, 0.1843], ["Pb", "3a", 0, 0, 0.6735], ["I", "9b", 0.0151, 0.3399, 0.5897], ["I", "9b", 0.0547, 0.6927, 0.748]]}}, "values": {"formation_energy_eV_per_atom": -0.811, "energy_above_hull_meV_per_atom": 49, "cohesive_energy_eV_per_atom": 2.7, "band_gap_eV": 2.51, "gap_is_direct": false, "least_direct_gap_eV": 2.58, "density_g_per_cm3": 5.66, "volume_Å3_per_atom": 40.7, "magnetic_order": "none", "formation_energy_with_spin_orbit_eV_per_atom": -0.741, "band_gap_with_spin_orbit_eV": 1.56, "least_direct_gap_with_spin_orbit_eV": 1.57, "dimensions_of_bonding": 3, "is_polar": true, "nearest_neighbours_Å": {"Li–I": 3.01, "Pb–I": 3.17, "Tl–I": 3.36}, "neighbours": {"Li": "6 I (3 at 3.01 and 3 at 3.03 Å) [LiI₆ octahedron, angles 87 to 93°]", "Tl": "6 I (3 at 3.36 and 3 at 3.52 Å) [TlI₆ octahedron, angles 84 to 98°]", "Pb1": "6 I (3 at 3.19 and 3 at 3.28 Å) [PbI₆ octahedron, angles 78 to 96°]", "Pb2": "6 I (3 at 3.17 and 3 at 3.27 Å) [PbI₆ octahedron, angles 81 to 94°]", "I1": "1 Li at 3.03 Å, 2 Pb at 3.19 and 3.27 Å and 1 Tl at 3.52 Å", "I2": "1 Li at 3.01 Å, 2 Pb at 3.17 and 3.28 Å and 1 Tl at 3.36 Å"}, "lowest_mixture_of_other_formulas": [{"formula": "TlPbI3", "space_group": "Cmcm", "share_of_atoms": 0.5, "formation_energy_eV_per_atom": -0.735, "structure_is_from": "the Materials Project"}, {"formula": "PbI2", "space_group": "P6_3mc", "share_of_atoms": 0.3, "formation_energy_eV_per_atom": -0.732, "structure_is_from": "the Materials Project"}, {"formula": "LiI", "space_group": "Fm-3m", "share_of_atoms": 0.2, "formation_energy_eV_per_atom": -1.365, "structure_is_from": "the Materials Project"}], "energy_above_that_mixture_meV_per_atom": 49}, "notes_on_the_results": {"notes": ["Through its 6 I, Li shares a face with 1 Pb, edges with 3 Pb, and corners with 6 Tl and 3 Pb. Through its 6 I, Tl shares a face with 1 Pb, edges with 3 Pb, and corners with 6 Li and 3 Pb. Through its 6 I, Pb1 shares a face with 1 Li, edges with 3 Tl, and corners with 3 Li and 6 Pb (Pb–I–Pb 126 to 140°). Through its 6 I, Pb2 shares a face with 1 Tl, edges with 3 Li, and corners with 3 Tl and 6 Pb (Pb–I–Pb 126 to 140°).", "No moments survive from a start with parallel spins.", "The band gap is indirect, from a point near k = (0.04, 0.04, 1.5) to a point near k = (0.04, 0.04, 0.33). The least direct gap lies at a point near k = (0, 0, 0.33). Here k is in the reciprocal axes of the conventional cell."], "on_the_method": {"known_error": "On compounds with a large volume per atom in our tests, it missed measured formation enthalpies by 0.06 eV per atom and volumes by 1.7% on average. Its competing phases and elements may have used any of our builds. Put on one zero, their energies agreed within 0.13 meV per atom in nine of ten, but about one magnetic run in fifty ended in another state."}}, "run_times": {"relaxation_and_ground_state": ["The learned potential PET-MAD, first guess at the structure, which DFT may not use (10 atoms): 13 s on 4 vCPUs (AMD EPYC).", "r²SCAN+rVV10 single point, 2 runs (10 atoms): 17 s (16 k-points) and 25 s (25 k-points, spin-polarised) on 4 vCPUs (Intel Xeon).", "r²SCAN+rVV10 relaxation (10 atoms, 25 k-points, 7 steps): 64 s on 4 vCPUs (Intel Xeon).", "r²SCAN+rVV10 relaxation (10 atoms, 100 k-points, 2 steps): 19 s on 16 vCPUs (Intel Xeon).", "r²SCAN+rVV10 single point with band energies, 2 runs (10 atoms, 25 k-points): 18 s (bands at 53 k-points) and 18 s (bands at 50 k-points) on 16 vCPUs (Intel Xeon).", "r²SCAN+rVV10 single point with band energies (10 atoms, 25 k-points, bands at 21 k-points): 29 s on 4 vCPUs (Intel Xeon).", "r²SCAN+rVV10+SOC single point with band energies, 2 runs (10 atoms, 16 k-points): 15 s (with a search for the band edges over many further k-points) and 30 s (bands at 11 k-points) on 16 vCPUs (Intel Xeon).", "Together these used 37 vCPU-minutes."]}}